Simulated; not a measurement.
{"film": "amorphous In–Ga–Zn oxide (In:Ga:Zn = 1:2:1)", "atoms_in_a_cell": {"In": 18, "Ga": 36, "Zn": 18, "O": 99}, "method": "Plane-wave PAW calculations in our DFT code, on periodic amorphous cells of about 72 metal atoms, which a learned potential quenched and r²SCAN relaxed. The other methods are single points there, and the nuclei are at rest. DD-PBE0 has 1/ε∞ of exact exchange, and HISS is a double range-separated hybrid. DD-RSH-CAM has Thomas and Fermi's range here, counting the d shells, which isn't fitted to ε(q) as the published method's is. In the gaps that share is 0.287 and that range 1.29 Å⁻¹, while for ε∞ DD-PBE0's share is 1.11 over r²SCAN's ε∞ of the cell. The structures are from the one k-point (¼, ¼, ¼), and the levels and masses from a 2×2×2 mesh that includes Γ. Permittivities are by perturbation theory, with the field on a shifted 2×2×2 mesh. The middle of the smooth cutoff is at 540 eV, or 510 in the hybrids and 570 in TASK, and the ageing's trials were at 330.", "film's_making": "The film is modelled by 8 cubic, periodic and stoichiometric cells of 171 atoms, with no surface and no hydrogen of their own. A learned potential cooled each from a melt, at 10 K/ps from 1,900 to 700 K, at no pressure. r²SCAN relaxed the cells to zero pressure, though a cube keeps a shear stress of about 1 GPa, and aged them: it put a vacancy (neutral, and +2) or a proton at each O, or a hydride beside each metal atom, relaxed, undid that and relaxed again, and kept any form that was over 0.04 eV lower with no O–O or metal–metal bond. A wider search can still find lower ones. A sputtered or ALD film isn't made so, and its structure may differ.", "definitions": "The gap is from the highest filled level to the lowest empty one. The former is a localised tail state, so it isn't a Tauc gap. An edge's zero is the electrostatic potential within 0.5 Å of the O nuclei, less the free atom's, as a mean. It depends on the PAW datasets, so only changes between films in one method mean anything. Those aren't band offsets, since the zero moves with O's neighbours, as a core level does. The mass is the mean of three at the conduction band's minimum, with no carriers. The ions' part is harmonic and at fixed strain, and one soft mode can raise it greatly, so a film's is its cells' median. A metal atom is bonded to each O within 2.65 Å for In, 2.4 for Ga and 2.5 for Zn. The number of atoms that a state is spread over is the inverse of the sum of their shares' squares. Bragg strength is the mean of the three largest |⟨exp(ik·r)⟩|², and crystal-like atoms are counted by Steinhardt's q₆, each for the more ordered of the cations and the anions. A cell that passed 0.35 or 25% was dropped.", "known_errors": "In one cell of InGaZnO₄, Γ alone gave gaps within 0.05 eV (1.1%) of this mesh's in r²SCAN, TASK, HSE06, PBE0, DD-RSH-CAM and G₀W₀, and finer meshes raised r²SCAN's ε∞ by 0.4%. G₀W₀'s gap there, at Γ, was 21% wider from HSE06 than from r²SCAN. Before any ageing, eight cells of InGaZnO₄ that were three times as large had mean gaps at Γ 11 ± 4% narrower in r²SCAN and 7 ± 2% in HSE06 than eight of this size (with standard errors). So the gap isn't converged in size, probably since a larger cell holds a deeper tail state. In r²SCAN those cells were 1.3 ± 0.8% denser, and their mean bonds 0.1 to 0.2% longer. For ten cells drawn at random across the films, r²SCAN in VASP (at 600 eV, with its own PAW datasets) gave gaps at Γ 1.2 to 2.7% narrower than our DFT code's, and pressures of 0.8 to 1.1 GPa, which our DFT code's stiffnesses turn into 0.8 to 1.2% more volume. With harder datasets, at 750 eV and Γ alone, one of them had −0.6 GPa.", "lab_check": "Against measured films, r²SCAN's densities of InGaZnO₄, In₂O₃ and Ga₂O₃ were 2.3% off and the peaks of six bond lengths 0.9% (root mean squares), within our bars of 5 and 2%. Ten measured gaps, of eight compositions from In:Ga:Zn 1:0:1 to Ga₂O₃, were compared with the nearest of ours. On average HSE06's were 21% too narrow, which misses our bar of 15%, r²SCAN's 56%, TASK's 25% and those of G₀W₀ on r²SCAN 6%, while HISS's were 8% too wide, DD-PBE0's 9% and DD-RSH-CAM's 34%. A measured gap is an extrapolated onset, which leaves out the tail states that set these. HSE06's changes with composition were off by 18% of the measured changes (0.14 eV), within our bar of 50%. With no bar set, for InGaZnO₄ and Ga₂O₃ the root of DD-PBE0's ε∞ was 3 to 5% under the refractive index at 620 to 980 nm, and that ε∞ with the ions' part was 1 and 10% over the static permittivity. The masses and edges weren't checked.", "cell": 3, "structure_in_r²SCAN": {"cube's_side_Å": 12.8322, "positions_Å": ["In 4.517 0.979 11.469", "In 4.311 12.601 4.847", "In 9.836 10.616 9.398", "In 0.311 6.566 2.721", "In 2.140 12.702 9.683", "In 0.429 5.942 9.893", "In 9.201 12.208 6.616", "In 8.005 1.136 9.601", "In 10.368 7.278 9.483", "In 12.473 0.129 1.381", "In 10.688 3.080 10.836", "In 5.603 6.788 1.952", "In 12.505 10.406 7.611", "In 7.798 6.422 12.115", "In 11.648 0.902 8.338", "In 7.199 11.500 11.880", "In 3.121 6.623 12.718", "In 1.282 4.217 5.004", "Ga 0.456 3.035 9.437", "Ga 0.068 3.418 2.213", "Ga 0.279 7.736 12.487", "Ga 1.716 0.932 6.420", "Ga 12.773 10.699 11.209", "Ga 2.860 3.963 7.535", "Ga 12.755 6.746 6.544", "Ga 10.315 12.786 11.645", "Ga 6.198 2.210 5.041", "Ga 2.828 7.019 7.226", "Ga 5.870 5.146 4.897", "Ga 7.373 9.374 1.367", "Ga 7.251 12.249 3.738", "Ga 10.393 7.595 4.486", "Ga 7.308 3.779 2.163", "Ga 11.263 11.514 4.235", "Ga 10.918 5.984 12.632", "Ga 2.800 10.685 7.213", "Ga 7.553 8.278 9.271", "Ga 9.263 1.673 3.924", "Ga 5.309 8.952 12.257", "Ga 4.399 9.558 4.638", "Ga 7.599 9.181 4.190", "Ga 4.633 11.345 1.593", "Ga 2.630 9.641 10.537", "Ga 11.827 9.466 2.087", "Ga 5.924 3.610 7.893", "Ga 2.241 9.295 2.053", "Ga 2.245 12.148 0.015", "Ga 5.571 7.724 6.765", "Ga 9.223 11.720 1.600", "Ga 7.928 4.541 10.051", "Ga 10.105 2.762 0.914", "Ga 5.240 0.610 8.018", "Ga 4.790 6.928 9.993", "Ga 12.094 1.379 4.682", "Zn 3.459 3.995 10.359", "Zn 9.765 8.818 6.927", "Zn 6.728 10.571 6.881", "Zn 8.869 6.572 2.231", "Zn 8.988 2.650 6.808", "Zn 5.214 10.423 9.238", "Zn 3.013 6.899 4.331", "Zn 11.166 4.486 7.459", "Zn 5.338 4.160 12.556", "Zn 2.122 2.306 0.071", "Zn 8.220 5.807 7.067", "Zn 5.037 1.609 1.979", "Zn 3.171 4.228 2.254", "Zn 0.572 9.284 4.819", "Zn 10.074 9.125 12.275", "Zn 7.538 1.491 0.053", "Zn 10.707 4.588 4.540", "Zn 2.163 1.343 3.156", "O 11.117 9.099 8.512", "O 1.000 9.168 11.283", "O 9.547 6.052 3.927", "O 8.770 0.175 2.992", "O 11.717 6.021 8.487", "O 3.365 9.968 8.828", "O 9.481 4.446 6.517", "O 11.129 7.503 6.151", "O 5.930 0.791 3.676", "O 1.603 7.761 1.223", "O 12.606 3.983 10.847", "O 4.083 0.716 9.442", "O 9.412 1.765 12.335", "O 10.586 10.729 2.675", "O 6.571 7.167 10.336", "O 4.180 5.623 11.098", "O 10.349 0.067 5.073", "O 3.849 7.988 5.989", "O 6.119 9.091 5.277", "O 3.696 2.519 2.952", "O 2.928 10.763 1.177", "O 4.269 3.653 8.619", "O 1.172 7.100 7.947", "O 2.090 2.758 6.418", "O 7.326 5.505 1.527", "O 9.168 5.830 10.541", "O 12.427 4.952 5.976", "O 4.400 6.843 8.219", "O 12.703 0.940 6.359", "O 6.149 10.050 10.876", "O 2.445 12.474 7.524", "O 8.764 10.157 0.439", "O 12.415 6.300 0.754", "O 6.344 2.713 0.987", "O 10.945 10.878 11.168", "O 0.603 11.204 9.500", "O 11.648 7.022 11.183", "O 4.155 10.812 5.985", "O 8.883 3.007 9.826", "O 11.846 9.083 0.303", "O 6.086 11.838 8.257", "O 6.546 1.929 8.345", "O 11.609 2.995 8.550", "O 0.908 7.338 4.931", "O 8.668 10.420 7.622", "O 4.858 6.199 3.817", "O 6.963 4.559 11.615", "O 5.591 3.717 6.086", "O 12.130 4.779 3.139", "O 10.994 11.822 7.977", "O 7.601 10.585 2.919", "O 8.805 12.218 10.544", "O 0.643 9.867 2.879", "O 9.153 8.866 5.016", "O 0.440 11.744 12.640", "O 0.883 1.367 8.950", "O 10.330 4.245 12.655", "O 8.012 1.879 5.293", "O 9.316 1.078 7.854", "O 9.502 7.066 0.407", "O 2.745 5.348 6.327", "O 11.493 7.926 3.058", "O 10.615 12.471 0.597", "O 5.865 10.348 0.660", "O 11.768 2.187 1.429", "O 1.489 6.595 11.503", "O 3.960 8.361 11.012", "O 11.247 1.032 10.497", "O 7.373 8.019 2.713", "O 6.582 0.744 11.235", "O 7.472 11.705 5.469", "O 5.086 1.084 6.224", "O 8.729 7.431 8.045", "O 4.840 11.109 3.418", "O 4.542 0.152 0.717", "O 1.534 3.697 1.163", "O 2.353 0.306 4.774", "O 6.633 6.378 6.063", "O 0.647 2.513 3.839", "O 2.068 5.393 3.428", "O 2.340 0.857 11.661", "O 12.364 12.815 3.459", "O 6.517 3.753 3.805", "O 1.360 9.788 6.610", "O 8.986 8.862 10.396", "O 6.257 8.936 8.055", "O 8.970 2.944 2.373", "O 10.709 2.611 4.571", "O 4.320 5.264 1.048", "O 7.113 4.842 8.452", "O 7.717 12.525 0.728", "O 11.826 10.314 5.470", "O 4.308 8.074 0.841", "O 3.926 2.950 11.926", "O 6.779 7.992 0.147", "O 1.683 0.663 1.392", "O 3.242 8.728 3.503", "O 1.805 4.298 9.110", "O 3.032 11.302 11.245"], "greatest_shear_stress_from_being_held_cubic_GPa": 2.1}, "network_in_r²SCAN": {"percent_of_atoms_by_their_number_of_bonds": {"In": {"5": 39, "6": 61}, "Ga": {"4": 67, "5": 28, "6": 6}, "Zn": {"3": 6, "4": 61, "5": 33}, "O": {"3": 61, "4": 39}}, "bonds'_quartiles_Å": {"In–O": [2.105, 2.16, 2.243], "Ga–O": [1.839, 1.865, 1.928], "Zn–O": [1.943, 1.989, 2.062]}, "percent_of_linked_polyhedra_that_share": {"a corner": 82, "an edge": 18, "a face": 0}, "radius_of_a_cell's_widest_void_to_the_nuclei_Å": 2.4, "Bragg_strength": 0.2, "percent_of_crystal-like_atoms": 3, "mean_Bader_charges_e": {"In": 1.95, "Ga": 1.95, "Zn": 1.32, "O": -1.31}}, "edge_states_in_HSE06": {"highest_filled": {"atoms_that_it_is_spread_over": 6, "percent_on": {"In": 1, "Ga": 2, "Zn": 12, "O": 86}}, "lowest_empty": {"atoms_that_it_is_spread_over": 155, "percent_on": {"In": 18, "Ga": 19, "Zn": 11, "O": 52}}}, "warnings_on_these_values": ["permittivities: soft_polar_mode"], "values": {"gap, in eV": {"r²SCAN": 1.67, "TASK": 2.7, "HSE06": 2.81, "HISS": 3.77, "DD-PBE0": 3.88, "DD-RSH-CAM": 4.67, "G₀W₀ on r²SCAN": 3.34}, "valence edge against a reference at the O atoms, in eV": {"r²SCAN": -10.18, "TASK": -10.68, "HSE06": -11.0, "HISS": -12.03, "DD-PBE0": -11.69, "DD-RSH-CAM": -12.49}, "conduction edge against a reference at the O atoms, in eV": {"r²SCAN": -8.5, "TASK": -7.98, "HSE06": -8.19, "HISS": -8.26, "DD-PBE0": -7.81, "DD-RSH-CAM": -7.82}, "electron's effective mass, in m₀": {"r²SCAN": 0.246, "TASK": 0.3, "HSE06": 0.268}, "optical permittivity ε∞": {"r²SCAN": 3.91, "DD-PBE0": 3.54}, "ions' part of the static permittivity": {"r²SCAN": 8.8}, "density, in g/cm³": {"r²SCAN": 5.77}, "mean In–O bond, in Å": {"r²SCAN": 2.185}, "mean Ga–O bond, in Å": {"r²SCAN": 1.897}, "mean Zn–O bond, in Å": {"r²SCAN": 2.023}, "mean number of bonds of In": {"r²SCAN": 5.61}, "mean number of bonds of Ga": {"r²SCAN": 4.39}, "mean number of bonds of Zn": {"r²SCAN": 4.28}, "mean number of bonds of O": {"r²SCAN": 3.39}}, "ageing_in_r²SCAN": {"trials": 369, "of_which_lowered_the_cell": 0, "lower_forms_taken": 0, "each_cell's_fall_in_energy_eV": [0.0], "like_trials_afterwards_at_random_sites": 24, "falls_of_over_0.04_eV_in_those": []}, "note_on_the_runs": "A run of the ageing, or of its test, holds dozens to hundreds of relaxations, of which only the longest gives the steps and atoms below. A figure in a warning there is one run's.", "run_times": ["anneals by molecular dynamics, and relaxations with a learned potential, and not DFT, 7 runs (171 atoms): 134 to 1,201 s each on one shared H100.", "r²SCAN relaxation of the atoms and the volume, in our DFT code (171 atoms): 15 s on one H200.", "r²SCAN relaxations that age the cell, in our DFT code, 2 runs (172 atoms): 31 to 1,213 s each on one H200.", "permittivities by perturbation theory, in r²SCAN and then DD-PBE0, in our DFT code (171 atoms): 170 s on one H200.", "single points in r²SCAN, TASK, HSE06, HISS, DD-PBE0, DD-RSH-CAM, with the search for lower states, in our DFT code (171 atoms): 209 s on one H200.", "G₀W₀ on r²SCAN, in our DFT code (171 atoms): 42 s on one H200.", "effective masses by perturbation theory, in r²SCAN, TASK and HSE06, in our DFT code (171 atoms): 27 s on one H200.", "r²SCAN relaxations that test the cell's ageing, in our DFT code (170 atoms): 94 s on one H200."]}